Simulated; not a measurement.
{"formula": "Hf2ZrPd4As4", "space_group": "Pm", "property": "relaxed structure and formation energy", "method": {"name": "r²SCAN", "program": "dft", "known_error": "On compounds other than oxides and halides in our tests, it missed measured formation enthalpies by 0.06 eV per atom and volumes by 1.6% on average. Its competing phases and elements may have used any of our builds. Put on one zero, their energies agreed within 0.13 meV per atom in nine of ten, but about one magnetic run in fifty ended in another state."}, "notes": ["A learned potential took the relaxation's first steps, and DFT finished it. No distortion of lower symmetry was looked for, except any that an order of spins or orbitals brings, so the crystal may be unstable against one.", "The values with spin–orbit coupling rest on a further run, with no atom moved. All the others leave it out.", "The hull is built from a list of measured and predicted phases of these elements, in the same method. Most of those were relaxed by a learned potential and then loosely by DFT, which in a few left the potential's cell as it was.", "In our tests the cohesive energies of 22 transition metals missed by 0.4 eV per atom on average, and a compound carries its elements' errors in proportion.", "The states at the Fermi level are averaged over about 0.1 eV.", "A label such as Hf1 counts that element's sites, in the structure's order.", "Our list of phases has no other structure of this formula, so none was compared."], "structure": {"cell": {"a": 6.609, "b": 3.902, "c": 7.694, "beta": 90.54}, "sites": [["Hf", "1a", 0, 0, 0], ["Hf", "1b", 0.424, 0.5, 0.4897], ["Zr", "1a", 0.5046, 0, 0.8686], ["Pd", "1a", 0.1085, 0, 0.6179], ["Pd", "1a", 0.5915, 0, 0.2443], ["Pd", "1b", 0.3224, 0.5, 0.1219], ["Pd", "1b", 0.8154, 0.5, 0.7407], ["As", "1a", 0.1838, 0, 0.3047], ["As", "1a", 0.7062, 0, 0.5543], ["As", "1b", 0.215, 0.5, 0.8065], ["As", "1b", 0.7301, 0.5, 0.0639]], "relaxed_in": "r²SCAN", "before_relaxation": {"source": "a calculated one from the Open Quantum Materials Database", "space_group": "Pm", "cell": {"a": 6.601, "b": 3.928, "c": 7.742, "beta": 90.51}, "sites": [["Hf", "1a", 0, 0, 0], ["Hf", "1b", 0.4257, 0.5, 0.4922], ["Zr", "1a", 0.5054, 0, 0.8692], ["Pd", "1a", 0.1115, 0, 0.6188], ["Pd", "1a", 0.5943, 0, 0.2462], ["Pd", "1b", 0.3215, 0.5, 0.1256], ["Pd", "1b", 0.8168, 0.5, 0.7408], ["As", "1a", 0.1816, 0, 0.3056], ["As", "1a", 0.7099, 0, 0.5546], ["As", "1b", 0.2153, 0.5, 0.809], ["As", "1b", 0.7294, 0.5, 0.065]]}}, "values": {"formation_energy_eV_per_atom": -0.876, "energy_above_hull_meV_per_atom": 0, "cohesive_energy_eV_per_atom": 5.08, "band_gap_eV": 0.0, "states_at_fermi_level_per_eV_per_atom": 0.09, "unenhanced_sommerfeld_coefficient_mJ_per_K2_per_mol_of_atoms": 0.21, "density_g_per_cm3": 9.82, "volume_Å3_per_atom": 18.04, "magnetic_order": "none", "formation_energy_with_spin_orbit_eV_per_atom": -0.872, "band_gap_with_spin_orbit_eV": 0.0, "states_at_fermi_level_with_spin_orbit_per_eV_per_atom": 0.09, "dimensions_of_bonding": 3, "is_polar": true, "nearest_neighbours_Å": {"Pd–As": 2.47, "Hf–As": 2.63, "Zr–As": 2.77}, "neighbours": {"Hf1": "5 As (1 at 2.63, 2 at 2.69 and 2 at 2.84 Å), 6 Pd (3 at 3.03, 2 at 3.04 and 1 at 3.30 Å) and 2 Zr at 3.42 and 3.49 Å", "Hf2": "5 As (2 at 2.74, 1 at 2.81 and 2 at 2.88 Å), 6 Pd at 2.90 to 3.21 Å and 2 Zr at 3.54 Å", "Zr": "5 As (3 at 2.77 and 2 at 2.87 Å), 6 Pd at 2.94 to 3.24 Å and 4 Hf (1 at 3.42, 1 at 3.49 and 2 at 3.54 Å)", "Pd1": "4 As (1 at 2.47, 2 at 2.53 and 1 at 2.70 Å), 2 Pd at 2.91 Å, 3 Hf at 3.03 Å and 1 Zr at 3.24 Å [PdAs₄ tetrahedron, angles 92 to 120°]", "Pd2": "4 As (1 at 2.50, 2 at 2.57 and 1 at 2.74 Å), 2 Pd at 2.80 Å, 3 Hf (2 at 2.94 and 1 at 3.30 Å) and 1 Zr at 2.94 Å [PdAs₄ tetrahedron, angles 97 to 117°]", "Pd3": "4 As (1 at 2.52, 2 at 2.58 and 1 at 2.74 Å), 2 Pd at 2.80 Å, 3 Hf (1 at 2.90 and 2 at 3.03 Å) and 2 Zr at 3.02 Å [PdAs₄ tetrahedron, angles 96 to 116°]", "Pd4": "4 As (2 at 2.52, 1 at 2.56 and 1 at 2.68 Å), 2 Pd at 2.91 Å, 2 Zr at 3.01 Å and 3 Hf (2 at 3.04 and 1 at 3.21 Å) [PdAs₄ tetrahedron, angles 92 to 119°]", "As1": "4 Pd (1 at 2.47, 2 at 2.58 and 1 at 2.74 Å) and 3 Hf (1 at 2.63 and 2 at 2.88 Å)", "As2": "4 Pd (1 at 2.50, 2 at 2.52 and 1 at 2.70 Å), 2 Hf at 2.74 Å and 1 Zr at 2.77 Å", "As3": "4 Pd (1 at 2.52, 2 at 2.53 and 1 at 2.68 Å), 2 Zr at 2.77 Å and 3 Hf (1 at 2.81 and 2 at 2.84 Å)", "As4": "4 Pd (1 at 2.56, 2 at 2.57 and 1 at 2.74 Å), 2 Hf at 2.69 Å and 2 Zr at 2.87 Å"}, "shortest_distances_of_other_pairs_Å": {"Hf–Hf": 3.9, "Zr–Zr": 3.9}, "lowest_mixture_of_other_formulas": [{"formula": "Hf3Pd4As4", "space_group": "Pm", "share_of_atoms": 0.667, "formation_energy_eV_per_atom": -0.847, "structure_is_from": "OQMD"}, {"formula": "Zr3Pd4As4", "space_group": "Pm", "share_of_atoms": 0.333, "formation_energy_eV_per_atom": -0.934, "structure_is_from": "OQMD"}], "energy_above_that_mixture_meV_per_atom": 0}, "notes_on_the_results": {"notes": ["Through its 5 As, Hf1 shares edges with 2 Hf, 2 Zr and 6 Pd, and corners with 4 Hf (Hf–As–Hf 133 to 135°), 4 Zr and 8 Pd. Through its 5 As, Hf2 shares edges with 2 Hf, 2 Zr and 6 Pd, and corners with 4 Hf (Hf–As–Hf 133 to 135°) and 8 Pd. Through its 5 As, Zr shares edges with 4 Hf, 2 Zr and 6 Pd, and corners with 4 Hf and 8 Pd. Through its 4 As, each Pd shares edges with 3 Hf, 1 to 2 Zr and 2 Pd, and corners with 3 to 5 Hf, 0 to 3 Zr and 8 Pd (Pd–As–Pd 98 to 129°).", "The formation energy is relative to hcp Hf, ω-Zr (lower in r²SCAN than its usual form), fcc Pd (ferromagnetic in r²SCAN, unlike the real metal; the moments lower that metal by about 10 meV per Pd atom) and black As (not its usual form).", "No lower state came from starting with parallel or opposed spins.", "It has no gap, as the valence and conduction bands overlap, by at least 0.31 eV.", "With spin–orbit coupling it has no gap, as the valence and conduction bands overlap by at least 0.28 eV. Without it there is none, as they overlap by at least 0.31 eV. The two overlaps come from different k-points, so a change in them needn't all be the coupling's."]}, "run_times": {"relaxation_and_ground_state": ["The learned potential PET-MAD, first guess at the structure, which DFT may not use (11 atoms): 13 s on 4 vCPUs (AMD EPYC).", "r²SCAN single point, 5 runs (11 atoms): from 27 s (168 k-points, light settings) to 46 s (54 k-points, spin-polarised) on 4 vCPUs (AMD EPYC), summing to 2.9 min.", "r²SCAN single point, 8 runs: from 18 s (11 atoms, 168 k-points, spin-polarised, light settings) to 75 s (22 atoms, 90 k-points, spin-polarised, light settings) on 16 vCPUs (AMD EPYC), summing to 4.8 min.", "r²SCAN relaxation (11 atoms, 192 k-points, 6 steps): 28 s on 16 vCPUs (AMD EPYC).", "r²SCAN single point with band energies, 2 runs (11 atoms, 216 k-points): 37 s (bands at 304 k-points) and 81 s (bands at 1,047 k-points) on 16 vCPUs (AMD EPYC).", "r²SCAN single point with band energies, 2 runs (11 atoms, 216 k-points): 37 s (bands at 16 k-points) and 40 s (bands at 11 k-points) on 4 vCPUs (AMD EPYC).", "r²SCAN single point with density of states (11 atoms, 96 k-points, 768-point k-mesh for the density of states): 27 s on 16 vCPUs (AMD EPYC).", "r²SCAN+SOC single point with density of states (11 atoms, 96 k-points, 768-point k-mesh for the density of states): 1.9 min on 16 vCPUs (AMD EPYC).", "r²SCAN+SOC single point with band energies (11 atoms, 96 k-points, bands at 14 k-points): 46 s on 16 vCPUs (AMD EPYC).", "Together these used 3.1 vCPU-hours."]}}